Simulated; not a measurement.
{"series": "Responses to fields and strains: AlN with n La on cation sites, in a cell of 48 formula units, as a film at +2% strain", "what_changes": "the number n", "about": "These values are gathered from the members' own records, and the series may have further members that aren't given here. A pair of members is compared in the methods that have both. The methods disagree on it if two put it in opposite orders, each by more than any stated margin, and it's otherwise too close to tell if one is within that margin. Signs are counted likewise. A percentage is null where the mean size is within the margin. Agreement between methods doesn't show that they're right.", "quantities": [{"quantity": "the wurtzite phase's static permittivity along c", "methods_and_checks": ["DFT, for one domain at 0 K, from structures that the learned potential PET-MAD proposed. Each functional has its own relaxations. Against measurements, the static permittivity of stress-free cells in r²SCAN+rVV10 had errors of −35 to +15% (9 values) in AlN and its alloys."], "members": [{"member": "n = 0 (Al48N48)", "r²SCAN+rVV10": 9.54, "r²SCAN": 9.54, "PBEsol": 10.27, "LDA": 9.99}, {"member": "n = 4 (Al44La4N48)", "r²SCAN+rVV10": 11.8, "r²SCAN": 11.8, "PBEsol": 12.69, "LDA": 12.4}, {"member": "n = 8 (Al40La8N48)", "r²SCAN+rVV10": 13.41, "r²SCAN": 13.49, "PBEsol": 14.44, "LDA": 14.09}, {"member": "n = 16 (Al32La16N48)", "r²SCAN+rVV10": 18.61, "r²SCAN": 19.06, "PBEsol": 19.54, "LDA": 19.03}], "agreement": {"margin": 0.05, "all methods": {"on_each_member's_sign": {"agree": 4, "disagree": 0}, "on_each_pair's_order": {"agree": 6, "disagree": 0}}, "r²SCAN against r²SCAN+rVV10": {"on_each_member's_sign": {"agree": 4, "disagree": 0}, "on_each_pair's_order": {"agree": 6, "disagree": 0}, "mean_difference": 0.132, "mean_absolute_difference_as_percent_of_the_mean_size": 1.0, "mean_absolute_difference_in_changes_between_members_as_percent_of_their_mean_size": 5.0}, "PBEsol against r²SCAN+rVV10": {"on_each_member's_sign": {"agree": 4, "disagree": 0}, "on_each_pair's_order": {"agree": 6, "disagree": 0}, "mean_difference": 0.895, "mean_absolute_difference_as_percent_of_the_mean_size": 6.7, "mean_absolute_difference_in_changes_between_members_as_percent_of_their_mean_size": 3.3}, "LDA against r²SCAN+rVV10": {"on_each_member's_sign": {"agree": 4, "disagree": 0}, "on_each_pair's_order": {"agree": 6, "disagree": 0}, "mean_difference": 0.538, "mean_absolute_difference_as_percent_of_the_mean_size": 4.0, "mean_absolute_difference_in_changes_between_members_as_percent_of_their_mean_size": 3.2}}}, {"quantity": "the wurtzite phase's e33, in C/m²", "methods_and_checks": ["DFT, for one domain at 0 K, from structures that the learned potential PET-MAD proposed. Each functional has its own relaxations. Against measurements, the constants e of stress-free cells in r²SCAN+rVV10 had errors of −13 to +24% (14 values) in AlN and its alloys."], "members": [{"member": "n = 0 (Al48N48)", "r²SCAN+rVV10": 1.9, "r²SCAN": 1.85, "PBEsol": 2.0, "LDA": 2.07}, {"member": "n = 4 (Al44La4N48)", "r²SCAN+rVV10": 1.92, "r²SCAN": 1.86, "PBEsol": 2.06, "LDA": 2.13}, {"member": "n = 8 (Al40La8N48)", "r²SCAN+rVV10": 1.5, "r²SCAN": 1.44, "PBEsol": 1.68, "LDA": 1.73}, {"member": "n = 16 (Al32La16N48)", "r²SCAN+rVV10": 1.33, "r²SCAN": 1.26, "PBEsol": 1.51, "LDA": 1.56}], "agreement": {"margin": 0.015, "all methods": {"on_each_member's_sign": {"agree": 4, "disagree": 0}, "on_each_pair's_order": {"agree": 5, "disagree": 0, "too_close_to_tell": 1}}, "r²SCAN against r²SCAN+rVV10": {"on_each_member's_sign": {"agree": 4, "disagree": 0}, "on_each_pair's_order": {"agree": 5, "disagree": 0, "too_close_to_tell": 1}, "mean_difference": -0.06, "mean_absolute_difference_as_percent_of_the_mean_size": 3.6, "mean_absolute_difference_in_changes_between_members_as_percent_of_their_mean_size": 2.8}, "PBEsol against r²SCAN+rVV10": {"on_each_member's_sign": {"agree": 4, "disagree": 0}, "on_each_pair's_order": {"agree": 6, "disagree": 0}, "mean_difference": 0.15, "mean_absolute_difference_as_percent_of_the_mean_size": 9.0, "mean_absolute_difference_in_changes_between_members_as_percent_of_their_mean_size": 12.9}, "LDA against r²SCAN+rVV10": {"on_each_member's_sign": {"agree": 4, "disagree": 0}, "on_each_pair's_order": {"agree": 6, "disagree": 0}, "mean_difference": 0.21, "mean_absolute_difference_as_percent_of_the_mean_size": 12.6, "mean_absolute_difference_in_changes_between_members_as_percent_of_their_mean_size": 9.2}}}, {"quantity": "the wurtzite phase's d33 with its plane clamped, in pm/V", "methods_and_checks": ["DFT, for one domain at 0 K, from structures that the learned potential PET-MAD proposed. Each functional has its own relaxations. Against measurements, the constants d of stress-free cells in r²SCAN+rVV10 had errors of −22 to +28% (9 values) in AlN and its alloys."], "members": [{"member": "n = 0 (Al48N48)", "r²SCAN+rVV10": 5.85, "r²SCAN": 5.7, "PBEsol": 6.8, "LDA": 6.71}, {"member": "n = 4 (Al44La4N48)", "r²SCAN+rVV10": 6.56, "r²SCAN": 6.35, "PBEsol": 7.75, "LDA": 7.67}, {"member": "n = 8 (Al40La8N48)", "r²SCAN+rVV10": 5.36, "r²SCAN": 5.19, "PBEsol": 6.62, "LDA": 6.48}, {"member": "n = 16 (Al32La16N48)", "r²SCAN+rVV10": 5.83, "r²SCAN": 5.61, "PBEsol": 7.11, "LDA": 6.97}], "agreement": {"margin": 0.05, "all methods": {"on_each_member's_sign": {"agree": 4, "disagree": 0}, "on_each_pair's_order": {"agree": 5, "disagree": 1}}, "r²SCAN against r²SCAN+rVV10": {"on_each_member's_sign": {"agree": 4, "disagree": 0}, "on_each_pair's_order": {"agree": 5, "disagree": 0, "too_close_to_tell": 1}, "mean_difference": -0.187, "mean_absolute_difference_as_percent_of_the_mean_size": 3.2, "mean_absolute_difference_in_changes_between_members_as_percent_of_their_mean_size": 6.9}, "PBEsol against r²SCAN+rVV10": {"on_each_member's_sign": {"agree": 4, "disagree": 0}, "on_each_pair's_order": {"agree": 5, "disagree": 0, "too_close_to_tell": 1}, "mean_difference": 1.17, "mean_absolute_difference_as_percent_of_the_mean_size": 19.8, "mean_absolute_difference_in_changes_between_members_as_percent_of_their_mean_size": 29.3}, "LDA against r²SCAN+rVV10": {"on_each_member's_sign": {"agree": 4, "disagree": 0}, "on_each_pair's_order": {"agree": 5, "disagree": 0, "too_close_to_tell": 1}, "mean_difference": 1.06, "mean_absolute_difference_as_percent_of_the_mean_size": 17.9, "mean_absolute_difference_in_changes_between_members_as_percent_of_their_mean_size": 23.5}}}, {"quantity": "the wurtzite phase's thickness coupling kt², in %", "methods_and_checks": ["DFT, for one domain at 0 K, from structures that the learned potential PET-MAD proposed. Each functional has its own relaxations. Against measurements, the coupling of stress-free cells in r²SCAN+rVV10 had errors of −4 to +94% (7 values) in AlN and its alloys."], "members": [{"member": "n = 0 (Al48N48)", "r²SCAN+rVV10": 11.6, "r²SCAN": 11.1, "PBEsol": 13.0, "LDA": 13.6}, {"member": "n = 4 (Al44La4N48)", "r²SCAN+rVV10": 10.8, "r²SCAN": 10.2, "PBEsol": 12.4, "LDA": 13.0}, {"member": "n = 8 (Al40La8N48)", "r²SCAN+rVV10": 6.3, "r²SCAN": 5.9, "PBEsol": 8.0, "LDA": 8.2}, {"member": "n = 16 (Al32La16N48)", "r²SCAN+rVV10": 4.5, "r²SCAN": 4.0, "PBEsol": 5.8, "LDA": 6.1}], "agreement": {"margin": 0.15, "all methods": {"on_each_member's_sign": {"agree": 4, "disagree": 0}, "on_each_pair's_order": {"agree": 6, "disagree": 0}}, "r²SCAN against r²SCAN+rVV10": {"on_each_member's_sign": {"agree": 4, "disagree": 0}, "on_each_pair's_order": {"agree": 6, "disagree": 0}, "mean_difference": -0.5, "mean_absolute_difference_as_percent_of_the_mean_size": 6.0, "mean_absolute_difference_in_changes_between_members_as_percent_of_their_mean_size": 2.3}, "PBEsol against r²SCAN+rVV10": {"on_each_member's_sign": {"agree": 4, "disagree": 0}, "on_each_pair's_order": {"agree": 6, "disagree": 0}, "mean_difference": 1.5, "mean_absolute_difference_as_percent_of_the_mean_size": 18.1, "mean_absolute_difference_in_changes_between_members_as_percent_of_their_mean_size": 5.4}, "LDA against r²SCAN+rVV10": {"on_each_member's_sign": {"agree": 4, "disagree": 0}, "on_each_pair's_order": {"agree": 6, "disagree": 0}, "mean_difference": 1.92, "mean_absolute_difference_as_percent_of_the_mean_size": 23.2, "mean_absolute_difference_in_changes_between_members_as_percent_of_their_mean_size": 7.4}}}, {"quantity": "the wurtzite phase's C33, in GPa", "methods_and_checks": ["DFT, for one domain at 0 K, from structures that the learned potential PET-MAD proposed. Each functional has its own relaxations. Against measurements, the stiffness of stress-free cells in r²SCAN+rVV10 had errors of −16 to +14% (19 values) in AlN and its alloys."], "members": [{"member": "n = 0 (Al48N48)", "r²SCAN+rVV10": 324.0, "r²SCAN": 325.0, "PBEsol": 295.0, "LDA": 308.0}, {"member": "n = 4 (Al44La4N48)", "r²SCAN+rVV10": 293.0, "r²SCAN": 293.0, "PBEsol": 266.0, "LDA": 278.0}, {"member": "n = 8 (Al40La8N48)", "r²SCAN+rVV10": 280.0, "r²SCAN": 279.0, "PBEsol": 254.0, "LDA": 267.0}, {"member": "n = 16 (Al32La16N48)", "r²SCAN+rVV10": 228.0, "r²SCAN": 225.0, "PBEsol": 212.0, "LDA": 223.0}], "agreement": {"margin": 1.5, "all methods": {"on_each_member's_sign": {"agree": 4, "disagree": 0}, "on_each_pair's_order": {"agree": 6, "disagree": 0}}, "r²SCAN against r²SCAN+rVV10": {"on_each_member's_sign": {"agree": 4, "disagree": 0}, "on_each_pair's_order": {"agree": 6, "disagree": 0}, "mean_difference": -0.75, "mean_absolute_difference_as_percent_of_the_mean_size": 0.4, "mean_absolute_difference_in_changes_between_members_as_percent_of_their_mean_size": 4.3}, "PBEsol against r²SCAN+rVV10": {"on_each_member's_sign": {"agree": 4, "disagree": 0}, "on_each_pair's_order": {"agree": 6, "disagree": 0}, "mean_difference": -24.5, "mean_absolute_difference_as_percent_of_the_mean_size": 8.7, "mean_absolute_difference_in_changes_between_members_as_percent_of_their_mean_size": 13.3}, "LDA against r²SCAN+rVV10": {"on_each_member's_sign": {"agree": 4, "disagree": 0}, "on_each_pair's_order": {"agree": 6, "disagree": 0}, "mean_difference": -12.2, "mean_absolute_difference_as_percent_of_the_mean_size": 4.4, "mean_absolute_difference_in_changes_between_members_as_percent_of_their_mean_size": 11.6}}}]}